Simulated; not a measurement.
{"formula": "BaCaTe2", "space_group": "C2/m", "property": "spin–orbit splittings at the band edges", "method": {"name": "r²SCAN with spin–orbit coupling", "program": "dft", "known_error": "In our tests on 11 semiconductors with no atom heavier than tellurium, r²SCAN's split-off energies were typically 5% under the measured ones (in Carrier and Wei, arXiv:cond-mat/0403409), while its gaps are usually too narrow, and its spin splittings have had only one test against measurement (Sakano et al., arXiv:1205.3005)."}, "notes": ["The bands, and so the gap, were made self-consistent with spin–orbit coupling, with no atom moved.", "The crystal has an inversion, which with time reversal keeps every level twofold, so no band's spins are split.", "Coordinates of k are in the reciprocal axes of the conventional cell.", "The remaining notes are on the crystal's structure and ground state.", "The gap in r²SCAN+rVV10 is typically 20 to 30% too narrow, by our tests.", "With spin–orbit coupling a gap in r²SCAN+rVV10 is usually too narrow, so it needn't be nearer the real one than the gap without."], "caution": "The crystal's structure or ground state is in some doubt; see the notes after the results.", "structure": {"cell": {"a": 15.675, "b": 4.723, "c": 8.223, "beta": 100.07}, "sites": [["Ba", "4i", 0.1308, 0, 0.3733], ["Ca", "4i", 0.3792, 0, 0.1235], ["Te", "2a", 0, 0, 0], ["Te", "2d", 0, 0.5, 0.5], ["Te", "4i", 0.2417, 0, 0.7777]], "relaxed_in": "r²SCAN+rVV10", "starting_structure": "a calculated one from the Alexandria database"}, "values": {"r²SCAN_gap_without_the_coupling_eV": 1.84, "r²SCAN_gap_with_the_coupling_eV": 1.59, "valence_top_at": "Γ", "conduction_bottom_at": "zone-boundary point k = (1, 0, 0)", "valence_split_off_energy_eV": 0.83, "valence_spin_splitting_meV": 0, "valence_spin_splitting_coefficient_α_eV_Å": 0, "conduction_spin_splitting_meV": 0, "conduction_spin_splitting_coefficient_α_eV_Å": 0}, "ground_state": {"method": "r²SCAN+rVV10", "program": "dft", "energy_above_hull_meV_per_atom": 45, "magnetic_order": "none"}, "notes_on_the_results": {"notes": ["Without the coupling, the valence edge at Γ has three levels within 72 meV. With it, the second pair of levels there lies 48 meV lower than the first, and the third 852 meV lower. That fits one threefold level which the crystal field has split, with a split-off energy of 826 meV, though the levels' orbitals weren't examined.", "Without the coupling, the conduction edge isn't a threefold level that lies clear of the other bands, so it gets no split-off energy.", "The remaining notes are on the crystal's structure and ground state.", "Another structure of this formula, one from Alexandria in space group R-3m, lies 20 meV per atom below the crystal."]}, "run_times": {"this_property": ["r²SCAN single point, 2 runs (8 atoms): 13 s (36 k-points) and 24 s (128 k-points) on 4 vCPUs (Intel Xeon).", "r²SCAN single point with band energies, 2 runs (8 atoms, 36 k-points): 28 s (bands at 43 k-points) and 42 s (bands at 85 k-points) on 4 vCPUs (Intel Xeon).", "r²SCAN+SOC single point with band energies (8 atoms, 36 k-points, with a search for the band edges over many further k-points): 17 s on 16 vCPUs (Intel Xeon).", "Together these used 12 vCPU-minutes."]}}